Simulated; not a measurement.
{"formula": "FrCuPaS3", "space_group": "Cmcm", "property": "electric field gradients and quadrupole couplings", "method": {"name": "r²SCAN+rVV10", "program": "dft", "known_error": "In our tests on 74 crystals, none a known magnet or with a U, 83 quadrupole couplings lay typically 10% from the measured ones, but small ones can be far off, and in four salts with nearly degenerate d orbitals Fe's Mössbauer splittings were mostly 1.6 to 3 times too large."}, "notes": ["The gradients are for atoms at rest. Vzz is the tensor's principal value of largest size. A coupling is the size of eQVzz/h, for the isotope's tabulated quadrupole moment Q (Stone, IAEA, INDC(NDS)-0833, 2021). A site's number counts its element's sites in the structure's order.", "Spin–orbit coupling is left out, which can move the gradients at and beside Pa. In our tests it moved some heavy elements' by next to nothing, and Bi's in Bi₂Se₃ by over half.", "We haven't compared a gradient at Fr with measurement, so the known error doesn't cover it.", "The gradients are those of the magnetic state, whose order, uneven filling of the orbitals or slight distortion can give a site a gradient or an asymmetry that the structure's symmetry forbids. Where it makes a site's atoms differ, the largest is given. An NQR line leaves out the hyperfine field of that order, which would split it.", "The remaining notes are on the crystal's structure and ground state.", "Nearly all the compounds of Fr from which the hull is built are copies of like elements' compounds, so a missing competing phase is likelier than usual.", "Few compounds of Pa have been made, so a missing competing phase is likelier than usual.", "A partly filled 5f shell has several states in r²SCAN, and a calculation can end in one that is up to 0.1 eV per atom above the lowest, with another gap and another ranking of the magnetic orders.", "r²SCAN puts the filled 5f levels of protactinium too high and the empty ones too low, so the real gap may be much wider than r²SCAN's.", "With spin–orbit coupling a gap in r²SCAN+rVV10 is usually too narrow, so it needn't be nearer the real one than the gap without.", "r²SCAN+rVV10 can choose the wrong magnetic order, or give one to a crystal that really has none."], "caution": "Some of these results are doubtful; see the notes after them.", "values": {"sites": {"Fr": {"Vzz_1e21_V_per_m2": 17.4, "asymmetry": 0.84}, "Cu": {"Vzz_1e21_V_per_m2": 0.64, "asymmetry": 0.79, "Vzz_axis": "along b", "isotope": "63Cu", "quadrupole_coupling_size_MHz": 3.4, "highest_NQR_line_MHz": 1.87}, "Pa": {"Vzz_1e21_V_per_m2": null}, "S1": {"Vzz_1e21_V_per_m2": 5.17, "asymmetry": 0.62, "isotope": "33S", "quadrupole_coupling_size_MHz": 8.68, "highest_NQR_line_MHz": 4.61}, "S2": {"Vzz_1e21_V_per_m2": 5.11, "asymmetry": 0.08, "isotope": "33S", "quadrupole_coupling_size_MHz": 8.57, "highest_NQR_line_MHz": 4.29}}}, "structure": {"cell": {"a": 4.044, "b": 15.476, "c": 10.437}, "sites": [["Fr", "4c", 0, 0.2604, 0.25], ["Cu", "4c", 0, 0.5346, 0.25], ["Pa", "4a", 0, 0, 0], ["S", "4c", 0, 0.9497, 0.25], ["S", "8f", 0, 0.3871, 0.5614]], "relaxed_in": "r²SCAN+rVV10", "starting_structure": "a guess, made by putting other elements into another crystal's structure, with its cell estimated from like compounds, by learned potentials and a fit to DFT's volumes"}, "ground_state": {"method": "r²SCAN+rVV10", "program": "dft", "energy_above_hull_meV_per_atom": 0, "magnetic_order": "antiferromagnetic"}, "notes_on_the_results": {"notes": ["In 10²¹ V/m², Vzz comes out as +13.0 (asymmetry 0.69) at Pa. That isn't given as a value, since the f shell may be partly filled, and this calculation can't be relied on for which of its orbitals are filled.", "By Löwdin's projections, Cu's d orbitals hold 9.75 electrons, and dxy + dx²−y² − (dxz + dyz)/2 − dz² is −0.03, with z along the axis of Vzz. These counts move charge from anions to cations, so they compare only between sites with like neighbours, and to about 0.03 electron. A positive imbalance makes Vzz more positive, but uneven p orbitals, which aren't counted, often outweigh it.", "Where the asymmetry is near 1, Vzz's sign and axis say little.", "The remaining notes are on the crystal's structure and ground state.", "The ground state's moments on protactinium are the spins alone, without the orbital moments that spin–orbit coupling brings. The real moments on protactinium, and their order, may be quite different, or they may vanish.", "The ground state's band edges weren't searched for again with spin–orbit coupling, so its gap with that may be too wide."]}, "run_times": {"this_property": ["r²SCAN+rVV10 single point with electric field gradients (24 atoms, 60 k-points, spin-polarised): 6.3 min on 16 vCPUs (Intel Xeon).", "r²SCAN+rVV10 single point (24 atoms, 60 k-points, spin-polarised): 5.8 min on 16 vCPUs (Intel Xeon).", "Together these used 3.2 vCPU-hours."]}}